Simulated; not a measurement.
{"formula": "Mg4HfNb3N8", "space_group": "R-3m", "property": "electric field gradients and quadrupole couplings", "method": {"name": "r²SCAN", "program": "dft", "known_error": "In our tests on 74 crystals, 83 quadrupole couplings of various elements lay typically 10% from the measured ones, and within 25% four times in five, though small ones can be far off."}, "notes": ["The gradients are for atoms at rest. Vzz is the tensor's principal value of largest size. A coupling is the size of eQVzz/h, for the isotope's tabulated quadrupole moment Q (Stone, IAEA, INDC(NDS)-0833, 2021). A site's number counts its element's sites in the structure's order.", "Spin–orbit coupling is left out, which can move the gradients at and beside Hf. In our tests it moved some heavy elements' by next to nothing, and Bi's in Bi₂Se₃ by over half."], "caution": "Some of these results are doubtful; see the notes after them.", "structure": {"cell": {"a": 6.172, "c": 15.439}, "sites": [["Mg", "3a", 0, 0, 0], ["Mg", "9e", 0.5, 0, 0], ["Hf", "3b", 0, 0, 0.5], ["Nb", "9d", 0.5, 0, 0.5], ["N", "6c", 0, 0, 0.2484], ["N", "18h", 0.1651, 0.8349, 0.0861]], "relaxed_in": "r²SCAN", "starting_structure": "a calculated one from the Alexandria database"}, "values": {"sites": {"Mg1": {"Vzz_1e21_V_per_m2": 0.03}, "Mg2": {"Vzz_1e21_V_per_m2": -0.16, "asymmetry": 0.23, "isotope": "25Mg", "quadrupole_coupling_size_MHz": 0.747, "highest_NQR_line_MHz": 0.222}, "Hf": {"Vzz_1e21_V_per_m2": -2.86, "asymmetry": 0.0, "isotope": "177Hf", "quadrupole_coupling_size_MHz": 233, "highest_NQR_line_MHz": 50.0}, "Nb": {"Vzz_1e21_V_per_m2": -2.87, "asymmetry": 0.57, "Vzz_axis": "at 59° to its shortest bond (to N)", "isotope": "93Nb", "quadrupole_coupling_size_MHz": 22.2, "highest_NQR_line_MHz": 3.6}, "N1": {"Vzz_1e21_V_per_m2": -0.34, "asymmetry": 0.0, "isotope": "14N", "quadrupole_coupling_size_MHz": 0.166, "highest_NQR_line_MHz": 0.124}, "N2": {"Vzz_1e21_V_per_m2": 0.37, "asymmetry": 0.6, "isotope": "14N", "quadrupole_coupling_size_MHz": 0.184, "highest_NQR_line_MHz": 0.165}}}, "ground_state": {"method": "r²SCAN", "program": "dft", "energy_above_hull_meV_per_atom": 85, "magnetic_order": "none"}, "notes_on_the_results": {"notes": ["By Löwdin's projections, Nb's d orbitals hold 3.69 electrons, and dxy + dx²−y² − (dxz + dyz)/2 − dz² is −0.13, with z along the axis of Vzz. These counts move charge from anions to cations, so they compare only between sites with like neighbours, and to about 0.03 electron. A positive imbalance makes Vzz more positive, but uneven p orbitals, which aren't counted, often outweigh it.", "At Mg1, Mg2, Hf, N1 and N2, a coarser mesh of k-points may change the gradient by up to a quarter, or by 0.04 × 10²¹ V/m² where it is small.", "At Mg1 the asymmetry comes out as 0.00, and 25Mg's coupling and highest NQR line as 0.125 and 0.038 MHz. Only Vzz is given as a value, and it shows only that the gradient is near zero, since in a metal so small a one may be mostly the k-mesh's noise."]}, "run_times": {"this_property": ["r²SCAN single point with electric field gradients (16 atoms, 11×11×11 k-mesh): 16 s on 16 vCPUs (AMD EPYC).", "r²SCAN single point with electric field gradients (16 atoms, 8×8×8 k-mesh): 22 s on 4 vCPUs (AMD EPYC).", "r²SCAN single point (16 atoms, 11×11×11 k-mesh): 20 s on 16 vCPUs (AMD EPYC).", "Together these used 11 vCPU-minutes."]}}